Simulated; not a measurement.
{"formula": "Mn2FeO5", "space_group": "Cmcm", "property": "magnetocrystalline anisotropy and orbital moments", "method": {"name": "r²SCAN with spin–orbit coupling, by second variation with a local stand-in for r²SCAN's exchange–correlation kernel in the spins' response", "program": "dft", "known_error": "On 20 ferromagnetic metals in our tests, given their measured structures and orders, it had the measured easy direction for 15 and the anisotropy constant within a factor of two for 10, but another order can reverse its sign."}, "notes": ["The finest k-mesh has 1,920 points, with 104 empty bands and a smearing of 0.1 eV.", "An element's sites are numbered as they come in the structure.", "The remaining notes are on the crystal's structure and ground state.", "r²SCAN+U can choose the wrong magnetic order, or give one to a crystal that really has none."], "caution": "The crystal's structure or ground state is in some doubt; see the notes after the results.", "values": {"anisotropy_constant_MJ_per_m3": null}, "structure": {"cell": {"a": 3.872, "b": 9.525, "c": 9.56}, "sites": [["Mn", "8f", 0, 0.1381, 0.0596], ["Fe", "4c", 0, 0.8005, 0.25], ["O", "4c", 0, 0.2247, 0.25], ["O", "8f", 0, 0.0518, 0.615], ["O", "8f", 0, 0.3149, 0.5587]], "relaxed_in": "r²SCAN+U (U = 1.7 eV on Mn and 2.5 eV on Fe)", "starting_structure": "a calculated one from the Open Quantum Materials Database"}, "ground_state": {"method": "r²SCAN+U", "program": "dft", "energy_above_hull_meV_per_atom": 54, "magnetic_order": "ferrimagnetic"}, "notes_on_the_results": {"notes": ["None of the figures below is given as a value, since it is an oxide or a halide that comes out as a metal, which is often false and then spoils the anisotropy.", "Spin–orbit coupling is added to the collinear state by second variation. In r²SCAN the spin moments within atomic spheres are Mn 2.89, Fe −3.74, O1 −0.18, O2 −0.11, O3 −0.11 μB. This calculation leaves out the U, so its moments and gap differ from the ground state's. The net spin moment gives μ₀M = 0.26 T. The magnetic atoms are taken to be those of Mn and Fe.", "The easiest direction comes out as a. Spins along b cost 0.151 meV per magnetic atom more, and along c, the hardest, 0.252. The barrier between the first two is K = 0.82 MJ/m³.", "Orbital moments within atomic spheres, in second variation, with the spins along a and then along b, and positive where parallel to the atom's spin: Mn −0.018 and −0.015; Fe 0.020 and 0.022 μB.", "In the calculated order, spins are parallel out to 2.87 Å, and opposed in all of the Fe–Mn pairs at 3.02 Å and in all at 3.07 Å. The real crystal's pattern can be another.", "The remaining notes are on the crystal's structure and ground state.", "The crystal comes out as a metal with its U, which suits insulators: a U favours moments, and an order of charges or orbitals that would open a gap can be missed."]}, "run_times": {"this_property": ["r²SCAN single point with force-theorem magnetic anisotropy, 2 runs (16 atoms, 240 k-points, spin-polarised): 68 s and 2.9 min (1,920-point k-mesh for the non-self-consistent bands) on 16 vCPUs (AMD EPYC).", "pymatgen, Ewald sums of magnetic dipoles: 1 s on 4 vCPUs (AMD EPYC).", "Together these used 65 vCPU-minutes."]}}